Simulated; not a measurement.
{"formula": "C11H7N", "space_group": "P2_1", "property": "electric field gradients and quadrupole couplings", "method": {"name": "r²SCAN+rVV10", "program": "dft", "known_error": "In our tests on 74 crystals, 83 quadrupole couplings of various elements lay typically 10% from the measured ones, and within 25% four times in five, though small ones can be far off."}, "notes": ["The gradients are for atoms at rest. Vzz is the tensor's principal value of largest size. A coupling is the size of eQVzz/h, for the isotope's tabulated quadrupole moment Q (Stone, IAEA, INDC(NDS)-0833, 2021). A site's number counts its element's sites in the structure's order.", "Our tests had no ²H, and no ¹⁴N in a molecule. Where water or a CH₃, NH₃ or NH₄ group turns, a measured coupling is an average, and can be far smaller.", "The remaining notes are on the crystal's structure and ground state.", "In a crystal of molecules, the gap in r²SCAN+rVV10 was typically 35 to 45% narrower than by G₀W₀ in our tests."], "structure": {"cell": {"a": 3.836, "b": 13.441, "c": 7.294, "beta": 100.04}, "sites": [["C", "2a", -0.0007, 0, 0.2441], ["C", "2a", 0.0345, 0.5451, 0.0794], ["C", "2a", 0.0304, 0.1117, 0.7826], ["C", "2a", 0.0834, 0.0665, 0.1067], ["C", "2a", 0.211, 0.1988, 0.831], ["C", "2a", 0.2764, 0.1554, 0.162], ["C", "2a", 0.3389, 0.2224, 0.0195], ["C", "2a", 0.3552, 0.8334, 0.7446], ["C", "2a", 0.4037, 0.1794, 0.3498], ["C", "2a", 0.4175, 0.7669, 0.6047], ["C", "2a", 0.4723, 0.8113, 0.9287], ["H", "2a", 0.0666, 0.5937, 0.3622], ["H", "2a", 0.1821, 0.4773, 0.1175], ["H", "2a", 0.2104, 0.9012, 0.7034], ["H", "2a", 0.2564, 0.2516, 0.7251], ["H", "2a", 0.3204, 0.7863, 0.4607], ["H", "2a", 0.358, 0.1278, 0.4574], ["H", "2a", 0.4229, 0.8614, 0.0383], ["N", "2a", 0.0775, 0.4465, 0.6448]], "relaxed_in": "r²SCAN+rVV10", "starting_structure": "a measured one from the Crystallography Open Database"}, "values": {"sites": {"C1": {"Vzz_1e21_V_per_m2": -3.72, "asymmetry": 0.07}, "C2": {"Vzz_1e21_V_per_m2": 3.21, "asymmetry": 0.15}, "C3": {"Vzz_1e21_V_per_m2": 2.84, "asymmetry": 0.17}, "C4": {"Vzz_1e21_V_per_m2": -1.96, "asymmetry": 0.01}, "C5": {"Vzz_1e21_V_per_m2": 3.42, "asymmetry": 0.19}, "C6": {"Vzz_1e21_V_per_m2": 2.65, "asymmetry": 0.35}, "C7": {"Vzz_1e21_V_per_m2": 2.82, "asymmetry": 0.15}, "C8": {"Vzz_1e21_V_per_m2": 3.2, "asymmetry": 0.11}, "C9": {"Vzz_1e21_V_per_m2": 2.63, "asymmetry": 0.34}, "C10": {"Vzz_1e21_V_per_m2": 3.35, "asymmetry": 0.09}, "C11": {"Vzz_1e21_V_per_m2": 2.86, "asymmetry": 0.33}, "H1": {"Vzz_1e21_V_per_m2": 2.85, "asymmetry": 0.06, "isotope": "2H", "quadrupole_coupling_size_MHz": 0.197, "highest_NQR_line_MHz": 0.15}, "H2": {"Vzz_1e21_V_per_m2": 2.82, "asymmetry": 0.06, "isotope": "2H", "quadrupole_coupling_size_MHz": 0.195, "highest_NQR_line_MHz": 0.149}, "H3": {"Vzz_1e21_V_per_m2": 2.88, "asymmetry": 0.05, "isotope": "2H", "quadrupole_coupling_size_MHz": 0.199, "highest_NQR_line_MHz": 0.152}, "H4": {"Vzz_1e21_V_per_m2": 2.8, "asymmetry": 0.06, "isotope": "2H", "quadrupole_coupling_size_MHz": 0.194, "highest_NQR_line_MHz": 0.148}, "H5": {"Vzz_1e21_V_per_m2": 2.87, "asymmetry": 0.04, "isotope": "2H", "quadrupole_coupling_size_MHz": 0.199, "highest_NQR_line_MHz": 0.151}, "H6": {"Vzz_1e21_V_per_m2": 2.86, "asymmetry": 0.07, "isotope": "2H", "quadrupole_coupling_size_MHz": 0.198, "highest_NQR_line_MHz": 0.152}, "H7": {"Vzz_1e21_V_per_m2": 2.84, "asymmetry": 0.07, "isotope": "2H", "quadrupole_coupling_size_MHz": 0.196, "highest_NQR_line_MHz": 0.15}, "N": {"Vzz_1e21_V_per_m2": -8.03, "asymmetry": 0.17, "Vzz_axis": "towards a neighbouring C", "isotope": "14N", "quadrupole_coupling_size_MHz": 3.97, "highest_NQR_line_MHz": 3.14}}}, "ground_state": {"method": "r²SCAN+rVV10", "program": "dft", "energy_above_hull_meV_per_atom": 208, "magnetic_order": "none"}, "notes_on_the_results": {"notes": ["By Löwdin's projections, N's p orbital along the axis of Vzz holds 1.49 electrons, and the two across it 1.11 each on average. These counts move charge from anions to cations, so they compare only between sites with like neighbours, and to about 0.03 electron. In our tests such counts followed large changes of a gradient, but not always those of about 10%."]}, "run_times": {"this_property": ["r²SCAN+rVV10 single point with electric field gradients (38 atoms, 112 k-points): 8 s on 16 vCPUs (AMD EPYC).", "r²SCAN+rVV10 single point (38 atoms, 112 k-points): 13 s on 16 vCPUs (AMD EPYC).", "Together these used 5.6 vCPU-minutes."]}}